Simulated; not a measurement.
{"formula": "AgPO3", "space_group": "P2_1/c", "property": "relaxed structure and formation energy", "method": {"name": "r²SCAN", "program": "dft", "known_error": "On oxides and halides in our tests, it missed measured formation enthalpies by 0.07 eV per atom and volumes by 1% on average. Its competing phases and elements may have used any of our builds. Put on one zero, their energies agreed within 0.13 meV per atom in nine of ten, but about one magnetic run in fifty ended in another state."}, "notes": ["A learned potential took the relaxation's first steps, and DFT finished it. No distortion of lower symmetry was looked for, except any that an order of spins or orbitals brings, so the crystal may be unstable against one.", "The hull is built from a list of measured and predicted phases of these elements, in the same method. Most of those were relaxed by a learned potential and then loosely by DFT, which in a few left the potential's cell as it was.", "In our tests the cohesive energies of 22 transition metals missed by 0.4 eV per atom on average, and a compound carries its elements' errors in proportion.", "A label such as Ag1 counts that element's sites, in the structure's order.", "The formation energy is relative to fcc Ag, black P (measured enthalpies usually start from red P or else from white P, which lies higher) and O₂ molecules.", "r²SCAN puts Cu's and Ag's filled d levels too high, so such a compound's gap is typically 0.8 to 1.5 eV too narrow, and can close."], "values": {"formation_energy_eV_per_atom": -1.708, "energy_above_hull_meV_per_atom": 0, "cohesive_energy_eV_per_atom": 4.66, "band_gap_eV": 2.46, "gap_is_direct": false, "least_direct_gap_eV": 2.47, "density_g_per_cm3": 4.72, "volume_Å3_per_atom": 13.15, "magnetic_order": "none", "dimensions_of_bonding": 3, "is_polar": false, "nearest_neighbours_Å": {"P–O": 1.49, "Ag–O": 2.37}, "neighbours": {"Ag1": "5 O at 2.43 to 2.57 Å and 1 Ag at 2.93 Å", "Ag2": "6 O at 2.37 to 2.92 Å and 1 Ag at 2.93 Å [distorted AgO₆ trigonal prism; 1 more O at 3.28 Å]", "P1 and P2": "4 O at 1.49 to 1.61 Å", "O1 and O2": "1 P at 1.49 to 1.50 Å and 3 Ag (2 at 2.37 to 2.56 and 1 at 2.76 to 2.92 Å)", "O3": "1 P at 1.50 Å and 3 Ag (1 at 2.46, 1 at 2.50 and 1 at 2.57 Å)", "O4 and O5": "2 P at 1.59 to 1.61 Å (124 to 135° apart)", "O6": "1 P at 1.49 Å and 2 Ag at 2.37 and 2.38 Å"}, "lowest_mixture_of_other_formulas": [{"formula": "Ag2P3O9", "space_group": "P6_3/mcm", "share_of_atoms": 0.933, "formation_energy_eV_per_atom": -1.764, "structure_is_from": "Alexandria"}, {"formula": "Ag", "share_of_atoms": 0.067}], "energy_above_that_mixture_meV_per_atom": -61}, "measured": ["Measured at an unlisted temperature: a = 7.328 Å, b = 6.067 Å, c = 13.618 Å and β = 118.99° (Terebilenko et al., Acta Crystallographica E, 2011; COD 2229539). The relaxed volume is 0.7% smaller. In the measured cell, the relaxed fractional coordinates put every atom within 0.12 Å of its measured place.", "Measured: volume 13.24 Å³/atom (293 K, diffraction)."], "structure": {"cell": {"a": 7.348, "b": 5.972, "c": 13.643, "beta": 118.53}, "sites": [["Ag", "4e", 0.0068, 0.1737, 0.1208], ["Ag", "4e", 0.2323, 0.0869, 0.4644], ["P", "4e", 0.242, 0.696, 0.2284], ["P", "4e", 0.435, 0.6065, 0.6115], ["O", "4e", 0.1166, 0.6379, 0.7525], ["O", "4e", 0.1339, 0.5512, 0.1267], ["O", "4e", 0.2449, 0.0323, 0.0443], ["O", "4e", 0.3617, 0.5461, 0.3376], ["O", "4e", 0.4341, 0.6829, 0.7246], ["O", "4e", 0.4777, 0.7, 0.0569]], "relaxed_in": "r²SCAN", "before_relaxation": {"source": "a measured one from the Crystallography Open Database", "space_group": "P2_1/c", "cell": {"a": 7.328, "b": 6.067, "c": 13.618, "beta": 118.99}, "sites": [["Ag", "4e", 0.015, 0.1653, 0.1273], ["Ag", "4e", 0.2401, 0.1024, 0.4698], ["P", "4e", 0.2414, 0.6823, 0.2277], ["P", "4e", 0.4315, 0.6142, 0.6115], ["O", "4e", 0.118, 0.6554, 0.7535], ["O", "4e", 0.1295, 0.5422, 0.1251], ["O", "4e", 0.2425, 0.0256, 0.0472], ["O", "4e", 0.3625, 0.5321, 0.336], ["O", "4e", 0.433, 0.698, 0.7239], ["O", "4e", 0.4686, 0.7003, 0.0529]]}}, "notes_on_the_results": {"notes": ["Through its 5 O, Ag1 shares edges with 3 Ag, and corners with 4 Ag (Ag–O–Ag 102 to 137°) and 5 P. Through its 6 O, Ag2 shares edges with 4 Ag, and corners with 2 Ag (Ag–O–Ag 102°) and 6 P. Through its 4 O, P1 shares corners with 6 Ag and 2 P (P–O–P 124 to 135°). Through its 4 O, P2 shares corners with 5 Ag and 2 P (P–O–P 124 to 135°).", "Another structure of this formula, one from the Materials Project in space group P2_1/c too but with its atoms arranged differently, lies 14 meV per atom above the crystal.", "The relaxed crystal is itself among the listed phases, one from the Materials Project, and the Materials Project or the COD lists a sample in its space group.", "No moments survive from a start with parallel spins.", "The band gap is indirect, from the zone-boundary point k = (0.5, 0, 0) to Γ. The least direct gap lies at Γ. Here k is in the reciprocal axes of the conventional cell."]}, "run_times": {"relaxation_and_ground_state": ["The learned potential PET-MAD, first guess at the structure, which DFT may not use (40 atoms): 20 s on 4 vCPUs (AMD EPYC).", "r²SCAN single point, 2 runs (40 atoms): 14 s (18 k-points, spin-polarised) and 17 s (80 k-points) on 16 vCPUs (AMD EPYC).", "r²SCAN relaxation (40 atoms, 18 k-points, 6 steps): 16 s on 16 vCPUs (AMD EPYC).", "r²SCAN single point with band energies, 2 runs (40 atoms, 18 k-points): 13 s (bands at 21 k-points) and 28 s (bands at 72 k-points) on 16 vCPUs (AMD EPYC).", "Together these used 25 vCPU-minutes."]}}